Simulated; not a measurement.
{"formula": "HfCoRhSn", "space_group": "F-43m", "property": "optical response and colour of a metal", "method": {"name": "r²SCAN", "program": "dft", "known_error": "In our tests on 21 metals, its reflectance near 633 nm missed the measured one by 4 percentage points in the median, but by 19 to 28 in copper, TiN and AuAl₂, and in an earlier test by 38 in VN."}, "notes": ["The spectrum is that of independent particles, without local fields or spin–orbit coupling. The free electrons' damping isn't calculated, but taken as 0.1 eV. The transitions between bands are smeared by 0.1 eV, and their lifetimes, which would smooth peaks and dips, are left out.", "A reflectance is a flat surface's at normal incidence, and the colour is that of its mirror reflection in daylight. They and ε are means over polarisations. The film is free-standing and has that mean ε, and the sunlight is AM1.5G. The sphere is far smaller than the wavelength, and a value for a range is a mean over photon energy. The dip is the lowest clear local minimum from 390 to 750 nm, and its place is only rough.", "These are the figures of the magnetic order that is given, and can change much with that order. The plasma energy and colour can be far off if the moments are false.", "The lowest plasmon is taken as the first energy at which ε₁ rises through zero with an ε₂ under 2, or under 5 if that zero is sharp. The strongest peak of energy loss can lie far higher. Over 8 eV ε₁ often grazes zero, so the plasmon can be many eV wide, and another zero could have counted. Its energy hasn't been tested against measurement.", "The remaining notes are on the crystal's structure and ground state.", "r²SCAN puts the magnetic metals Cr, Fe and Co too low in energy beside many of their compounds, so one that has been made can seem unstable, most of all where that element is among its competing phases.", "r²SCAN can give a metal moments that are too large, or that the real one lacks, and can choose the wrong order."], "values": {"unscreened_plasma_energy_of_free_electrons_eV": 2.21, "lowest_plasmon_eV": 15.31, "interband_onset_eV": 0.7, "reflectance_percent": {"450 nm": 44, "550 nm": 57, "633 nm": 50, "650 nm": 49}, "permittivity_at_633_nm": {"ε1": 22, "ε2": 19}, "dip_in_reflectance": {"wavelength_nm": 420, "reflectance_percent": 41}, "interband_ε2": {"0.5 eV": 0.02, "0.75 eV": 3.0, "1 eV": 11, "1.25 eV": 9.7, "1.5 eV": 15, "2 eV": 20, "3 eV": 13, "5 eV": 15}, "colour_CIELAB": {"L*": 78, "a*": -10, "b*": 10, "C*": 14}, "sunlight_absorbed_by_an_opaque_piece_percent": 53, "daylight_through_a_10_nm_film_percent": 16, "absorption_of_a_small_sphere_in_water_um2_per_um3": {"400 to 700 nm": 9.2, "700 to 1350 nm": 2.2}, "mean_interband_ε2_from_800_to_2500_nm": 8.4}, "structure": {"cell": {"a": 6.374}, "sites": [["Hf", "4a", 0, 0, 0], ["Co", "4c", 0.25, 0.25, 0.25], ["Rh", "4d", 0.75, 0.75, 0.75], ["Sn", "4b", 0.5, 0.5, 0.5]], "relaxed_in": "r²SCAN", "starting_structure": "a calculated one from the Alexandria database"}, "ground_state": {"method": "r²SCAN", "program": "dft", "energy_above_hull_meV_per_atom": 4, "magnetic_order": "ferromagnetic"}, "notes_on_the_results": {"notes": ["The mean ε₁ first rises through zero at 0.43 eV, but with an ε₂ of 5.9 that is too damped to count as a plasmon. The lowest zero that is sharp, or has little loss, is the plasmon at 15.31 eV.", "Up to 8 eV, the mean ε₂ of the transitions between bands has local peaks of 35 at 2.3 eV and 19 at 3.9 eV. It first reaches 1 at 0.70 eV. A clear window, in which it stays under 1 just above the plasmon, is looked for only where the plasmon lies under 5 eV.", "The absorption of a small sphere of it in water has no strong, clear peak between 0.5 and 5 eV, but rises to 35 μm² per μm³ by 5 eV. The sphere's plasmon needs ε₁ near −3.5 and a small ε₂."]}, "run_times": {"this_property": ["r²SCAN single point with independent-particle optics (4 atoms, 16×16×16 k-mesh, 75 bands, k·p interpolation between the k-points, spin-polarised): 1.9 min on 4 vCPUs (AMD EPYC)."]}}